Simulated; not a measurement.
{"formula": "Ta2NbO6", "space_group": "P4_2/mnm", "property": "band gap", "method": {"name": "HSE06, without phonons or spin–orbit coupling", "program": "dft", "known_error": "In our one test on a magnet of a 4d or 5d metal HSE06's gap was about 2 eV wider than the measured one, and in 44 magnetic insulators of 3d metals it missed by 0.7 eV on average."}, "notes": ["Whether the gap is direct is judged in the zone of the magnetic cell, which is twice as large as the crystal's primitive cell and folds its bands.", "Spin–orbit coupling, which is left out, may change this gap.", "An atomic sphere holds only a third to three quarters of a 4d or 5d ion's spin.", "The remaining notes are on the crystal's structure and ground state.", "r²SCAN can choose the wrong magnetic order, or give one to a crystal that really has none."], "caution": "Some of these results are doubtful; see the notes after them.", "values": {"band_gap_eV": 1.08, "gap_type": "direct", "least_direct_gap_eV": 1.08, "band_gap_with_spin_orbit_eV": null, "sizes_of_the_largest_moments_within_atomic_spheres_μB": {"Nb": 0.39}}, "structure": {"cell": {"a": 4.956, "c": 8.684}, "sites": [["Ta", "4e", 0, 0, 0.3201], ["Nb", "2a", 0, 0, 0], ["O", "4f", 0.3062, 0.3062, 0], ["O", "8j", 0.2822, 0.2822, 0.3296]], "relaxed_in": "r²SCAN", "starting_structure": "a guess, made by putting other elements into another crystal's structure, and relaxing or resizing it with learned potentials"}, "ground_state": {"method": "r²SCAN", "program": "dft", "energy_above_hull_meV_per_atom": 67, "band_gap_eV": 0.38, "band_gap_with_spin_orbit_eV": 0.34, "magnetic_order": "antiferromagnetic"}, "notes_on_the_results": {"notes": ["HSE06 can hold up moments and open a false gap in a compound of a 4d or 5d metal that is really a metal, as many ruthenates and molybdates are.", "HSE06 with spin–orbit coupling isn't set up here for magnets. The change that the coupling makes in r²SCAN would leave a gap of 1.04 eV, but what it does to this partly filled shell there needn't hold in HSE06."]}, "run_times": {"this_property": ["HSE06 single point with band energies (36 atoms, 45 k-points, bands at 10 k-points, spin-polarised): 3.7 min on 32 vCPUs (AMD EPYC)."]}}